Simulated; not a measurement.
{"formula": "CsRbBi", "space_group": "R3m", "property": "band gap", "method": {"name": "HSE06, without phonons or spin–orbit coupling, but for the values that name the coupling", "program": "dft", "known_error": "In our tests on 27 semiconductors to which it gave under 1 eV, HSE06 missed the measured gap by 0.2 eV on average."}, "notes": ["The change that spin–orbit coupling makes to the gap is from HSE06 made self-consistent with it.", "In our tests on 16 gaps under 4 eV, HSE06 with the coupling was 0.2 eV narrower than measured on average, and it can be 1 eV narrower in an ionic crystal.", "Coordinates of k are in the reciprocal axes of the conventional cell."], "caution": "Some of these results are doubtful; see the notes after them.", "structure": {"cell": {"a": 6.359, "c": 25.525}, "sites": [["Cs", "3a", 0, 0, 0], ["Cs", "3a", 0, 0, 0.1492], ["Rb", "3a", 0, 0, 0.4381], ["Rb", "3a", 0, 0, 0.5905], ["Bi", "3a", 0, 0, 0.7354], ["Bi", "3a", 0, 0, 0.8572]], "relaxed_in": "r²SCAN+rVV10", "starting_structure": "a calculated one from the Alexandria database"}, "values": {"band_gap_eV": 0.42, "gap_type": "indirect", "valence_top_at": "Γ", "conduction_bottom_at": "zone-boundary point k = (0, 0, 1.5)", "least_direct_gap_eV": 0.65, "least_direct_gap_at": "zone-boundary point k = (0, 0, 1.5)", "band_gap_with_spin_orbit_eV": 0.0}, "ground_state": {"method": "r²SCAN+rVV10", "program": "dft", "energy_above_hull_meV_per_atom": 23, "band_gap_eV": 0.18, "band_gap_with_spin_orbit_eV": 0.0, "magnetic_order": "none"}, "notes_on_the_results": {"notes": ["With the coupling, any gap is under 0.05 eV.", "The remaining notes are on the crystal's structure and ground state.", "Spin–orbit coupling takes the ground state's density of states at the Fermi level from 0.00 to 0.20 per eV per atom."]}, "run_times": {"this_property": ["HSE06 single point with band energies, 4 runs (6 atoms): from 44 s (108 k-points, bands at 3 k-points) to 71 s (108 k-points, bands at 4 k-points) on 16 vCPUs (Intel Xeon), summing to 3.9 min.", "HSE06+SOC single point with band energies (6 atoms, 49 k-points, bands at 1 k-point): 3.1 min on 16 vCPUs (Intel Xeon).", "Together these used 1.9 vCPU-hours."]}}